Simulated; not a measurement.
{"formula": "TiNb2Rh", "space_group": "P4mm", "property": "electric field gradients and quadrupole couplings", "method": {"name": "r²SCAN", "program": "dft", "known_error": "In our tests on 74 crystals, 83 quadrupole couplings of various elements lay typically 10% from the measured ones, and within 25% four times in five, though small ones can be far off."}, "notes": ["The gradients are for atoms at rest. Vzz is the tensor's principal value of largest size. A coupling is the size of eQVzz/h, for the isotope's tabulated quadrupole moment Q (Stone, IAEA, INDC(NDS)-0833, 2021). A site's number counts its element's sites in the structure's order."], "caution": "Some of these results are doubtful; see the notes after them.", "values": {"sites": {"Ti": {"Vzz_1e21_V_per_m2": 0.46, "asymmetry": 0.0, "isotope": "49Ti", "quadrupole_coupling_size_MHz": 2.73, "highest_NQR_line_MHz": 0.586}, "Nb1": {"Vzz_1e21_V_per_m2": 0.88, "asymmetry": 0.0, "Vzz_axis": "along c", "isotope": "93Nb", "quadrupole_coupling_size_MHz": 6.83, "highest_NQR_line_MHz": 1.14}, "Nb2": {"Vzz_1e21_V_per_m2": 9.2, "asymmetry": 0.0, "Vzz_axis": "along c", "isotope": "93Nb", "quadrupole_coupling_size_MHz": 71.2, "highest_NQR_line_MHz": 11.9}, "Rh": {"Vzz_1e21_V_per_m2": -9.32, "asymmetry": 0.0}}}, "structure": {"cell": {"a": 3.199, "c": 6.435}, "sites": [["Ti", "1a", 0, 0, 0], ["Nb", "1a", 0, 0, 0.49], ["Nb", "1b", 0.5, 0.5, 0.7487], ["Rh", "1b", 0.5, 0.5, 0.2423]], "relaxed_in": "r²SCAN", "starting_structure": "a calculated one from the Alexandria database"}, "ground_state": {"method": "r²SCAN", "program": "dft", "energy_above_hull_meV_per_atom": 83, "magnetic_order": "none"}, "notes_on_the_results": {"notes": ["By Löwdin's projections, Nb1's d orbitals hold 4.25 electrons, and dxy + dx²−y² − (dxz + dyz)/2 − dz² is +0.03, with z along the axis of Vzz; Nb2's d orbitals hold 4.47 electrons, and dxy + dx²−y² − (dxz + dyz)/2 − dz² is +0.03, with z along the axis of Vzz. These counts move charge from anions to cations, so they compare only between sites with like neighbours, and to about 0.03 electron. A positive imbalance makes Vzz more positive, but uneven p orbitals, which aren't counted, often outweigh it.", "At Ti and Rh, a coarser mesh of k-points may change the gradient by up to a quarter, or by 0.04 × 10²¹ V/m² where it is small."]}, "run_times": {"this_property": ["r²SCAN single point with electric field gradients (4 atoms, 15,000 k-points): 29 s on 16 vCPUs (AMD EPYC).", "r²SCAN single point with electric field gradients (4 atoms, 5,832 k-points): 43 s on 4 vCPUs (Intel Xeon).", "r²SCAN single point (4 atoms, 3,150 k-points): 24 s on 4 vCPUs (AMD EPYC).", "Together these used 12 vCPU-minutes."]}}